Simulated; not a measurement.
{"formula": "SrTe3O8", "space_group": "P4_2/m", "property": "lattice thermal conductivity", "of": {"temperature_K": 300}, "method": {"name": "the phonons' Boltzmann equation by relaxation times, with three-phonon and isotope scattering, and wave-like tunnelling between branches, on forces from r²SCAN", "program": "The DFT code and phono3py 4.13, with our own scripts for the force constants", "known_error": "In our tests near 300 K, some in PBEsol, crystals that were too anharmonic for this method or had imaginary modes came out at 0.3 to 4 times the measured value."}, "notes": ["An element's sites are numbered in the order in which the structure lists them.", "Wavevectors q are in the reciprocal axes of the conventional cell.", "The values leave out spin–orbit coupling.", "The remaining notes are on the crystal's structure and ground state.", "The gap in r²SCAN is typically 20 to 30% too narrow, by our tests."], "caution": "Some of these results are doubtful; see the notes after them.", "values": {"conductivity_W_per_m_K": null}, "structure": {"cell": {"a": 6.87, "c": 6.776}, "sites": [["Sr", "2e", 0, 0, 0.25], ["Te", "2c", 0, 0.5, 0], ["Te", "4j", 0.436, 0.2169, 0], ["O", "4j", 0.119, 0.2453, 0], ["O", "4j", 0.3231, 0.9541, 0], ["O", "8k", 0.1852, 0.5901, 0.1947]], "relaxed_in": "r²SCAN", "starting_structure": "a measured one from the Crystallography Open Database"}, "ground_state": {"method": "r²SCAN", "program": "dft", "energy_above_hull_meV_per_atom": 0, "magnetic_order": "none"}, "notes_on_the_results": {"notes": ["The conductivity isn't settled, since the fitted force constants give imaginary phonons, among them one of 5i cm⁻¹ at q = (1/12, 1/6, 0) (in the Brillouin zone of P4_2/m), with 48% of its kinetic energy on Te (33% on Te2 and 15% on Te1), 29% on Sr and 23% on O (12% on O3), which may be the fit's error or a real instability.", "With the imaginary modes simply left out, phono3py gives 2.2 W/(m K) at 300 K, as a mean over directions, with principal values from 1.4 to 3.7. That is by relaxation times and tunnelling, and without four-phonon scattering. It may be far off, and counts as no value. In our test in DFT, five real crystals with modes of up to 110i cm⁻¹ came out at 0.3 to 1.9 times their measured conductivities.", "In its harmonic spectrum, by frozen waves, a mode at Γ or on the zone's boundary is too soft, beside the calculation's noise, to be sure of its frequency or that it's real."]}, "run_times": {"this_property": ["Drawing of randomly displaced supercells: 2 s on 4 vCPUs (Intel Xeon).", "r²SCAN single point, 62 runs: from 8 s (72 atoms, 4 k-points) to 33 s (120 atoms, 2×2×2 k-mesh) on 16 vCPUs (AMD EPYC), summing to 17 min.", "r²SCAN DFPT permittivity and Born charges with their ground state (24 atoms, 36 k-points, further k-points of its own for the field's response): 2.5 min on 4 vCPUs (Intel Xeon 6975P-C).", "phono3py, harmonic phonons, after a fit of force constants to given forces (24 atoms, 343 q-points): 73 s on 16 vCPUs (Intel Xeon).", "phono3py, phonon Boltzmann transport by relaxation times with three-phonon scattering, after a fit of force constants to given forces (24 atoms, 343 q-points): 3.4 min on 16 vCPUs (Intel Xeon).", "Together these used 5.8 vCPU-hours."]}}